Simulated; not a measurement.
{"formula": "ScAl2CON", "space_group": "R-3m", "property": "spin–orbit splittings at the band edges", "method": {"name": "r²SCAN with spin–orbit coupling", "program": "dft", "known_error": "In our tests on 11 semiconductors with no atom heavier than tellurium, r²SCAN's split-off energies were typically 5% under the measured ones (in Carrier and Wei, arXiv:cond-mat/0403409), while its gaps are usually too narrow, and its spin splittings have had only one test against measurement (Sakano et al., arXiv:1205.3005)."}, "notes": ["The bands, and so the gap, were made self-consistent with spin–orbit coupling, with no atom moved.", "The crystal has an inversion, which with time reversal keeps every level twofold, so no band's spins are split.", "Coordinates of k are in the reciprocal axes of the conventional cell."], "caution": "The crystal's structure or ground state is in some doubt; see the notes after the results.", "values": {"r²SCAN_gap_without_the_coupling_eV": 0.43, "r²SCAN_gap_with_the_coupling_eV": 0.43, "valence_top_at": "Γ", "conduction_bottom_at": "zone-boundary point k = (0, 0.5, 1)", "valence_spin_splitting_meV": 0, "valence_spin_splitting_coefficient_α_eV_Å": 0, "conduction_spin_splitting_meV": 0, "conduction_spin_splitting_coefficient_α_eV_Å": 0}, "structure": {"cell": {"a": 3.226, "c": 44.404}, "sites": [["Sc", "3a", 0, 0, 0], ["Sc", "3b", 0, 0, 0.5], ["Al", "6c", 0, 0, 0.1172], ["Al", "6c", 0, 0, 0.2686], ["C", "6c", 0, 0, 0.1996], ["O", "6c", 0, 0, 0.3104], ["N", "6c", 0, 0, 0.0734]], "relaxed_in": "r²SCAN", "starting_structure": "a calculated one from the Materials Cloud three-dimensional crystals database, as copied in the data set Massive Atomic Diversity"}, "ground_state": {"method": "r²SCAN", "program": "dft", "energy_above_hull_meV_per_atom": 24, "magnetic_order": "none"}, "notes_on_the_results": {"notes": ["Without the coupling, neither edge is a threefold level that lies clear of the other bands, so no split-off energy is given.", "The remaining notes are on the crystal's structure and ground state.", "In r²SCAN, a gap as narrow as this crystal's is often half the real one, or less."]}, "run_times": {"this_property": ["r²SCAN+SOC single point with band energies (12 atoms, 169 k-points, with a search for the band edges): 22 s on 16 vCPUs (AMD EPYC)."]}}